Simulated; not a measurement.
{"formula": "CdSe", "space_group": "P6_3mc", "property": "point defect", "of": {"defect": "Li on Cd's site"}, "method": {"name": "r²SCAN+rVV10 supercell at one k-point, searched from several starting structures in PBEsol, corrected for its size, and set against HSE06's band edges, with the energies of the states that are stable or nearly so from a larger supercell of 96 atoms", "program": "VASP 6.6.1, with our DFT code for the band edges and the permittivity, and pydefect 0.10.1 for the correction", "known_error": "Twenty-four acceptors' levels were 0.26 eV from measured ones on average, and mostly too deep; formation energies were 0.5 eV off for Schottky and Frenkel pairs, nearly all in halides, and a like calculation of neutral oxygen vacancies was 0.8 eV off; those tests had no larger supercell, with which 21 acceptors' error fell from 0.22 to 0.16 eV."}, "notes": ["Charges from +1 to −1 were calculated, in a supercell of 48 atoms whose images lie 11.1 Å apart. There, at one mean-value k-point, away from Γ, VASP relaxed ten defect structures with PBEsol, and then, with r²SCAN+rVV10, the best at each charge that the defect held. A relaxation stops, often at its first step in the second functional, once it is predicted to gain under 4 meV more in the first or 8 meV in the second, and that gain is counted. One that runs out of steps may have up to 50 meV left. The size correction (after Kumagai and Oba) uses a static permittivity of 9.4 to 9.9 by axis.", "Only the nearest neighbours are listed, so longer bonds may be left out."], "caution": "The crystal's structure or ground state is in some doubt; see the notes after the results.", "structure": {"cell": {"a": 4.317, "c": 7.042}, "sites": [["Cd", "2b", "1/3", "2/3", 0], ["Se", "2b", "1/3", "2/3", 0.3757]], "relaxed_in": "r²SCAN+rVV10", "starting_structure": "a measured one from the Crystallography Open Database"}, "values": {"host_band_gap_eV": 1.58, "stable_charges": [0, -1], "transition_levels": [{"charges": "0/-1", "above_valence_band_eV": 0.1, "below_conduction_band_eV": 1.49, "kind": "shallow acceptor"}], "formation_energy_with_fermi_level_at_valence_band_top_eV": {"+1": 1.24, "0": 1.07, "-1": 1.17}, "formation_energy_with_fermi_level_in_mid_gap_eV": 0.37, "growth_for_these_energies": {"favours_the_defect": "most", "chemical_potentials_from_elements_at_0_K_eV": {"Li": -2.13, "Cd": -1.45}, "in_equilibrium_with": ["elemental Se", "solid Li₂Se from the Materials Project"]}}, "measured": ["Measured on CdSe (P63mc): defect level above the valence band 0.109 eV (for Li, acceptor)."], "ground_state": {"method": "r²SCAN+rVV10", "program": "our DFT code", "energy_above_hull_meV_per_atom": 0, "magnetic_order": "none"}, "notes_on_the_results": {"notes": ["Aligned by the mean electrostatic potential, HSE06's valence-band top lies 0.27 eV below r²SCAN+rVV10's, and its conduction-band bottom 0.24 eV above r²SCAN+rVV10's, whose gap is 1.07 eV with the supercell's settings. Unless it is said below, a deep level stays put while those edges move, so its depth changes by that edge's shift.", "With r²SCAN+rVV10, VASP also relaxed the states that are stable or nearly so in a larger supercell, of 96 atoms whose images lie 14.1 Å apart, and corrected them likewise. That changed their energies by +0.08 eV at +1 and −0.01 eV at −1. The results include those changes, while the structures and any other state's energy are the first cell's. Counting from the valence-band top, the first cell alone gave (0/−1) shallow, about 0.095 eV from the valence-band top by a hydrogen-like model.", "The level (0/−1) is shallow: no deeper state of its hole was found by a search that began in PBEsol, and a hydrogen-like model with a calculated band mass of 0.64 free-electron masses binds it by roughly 0.095 eV. No positive state was found to be stable in the gap (though the crossing (+1/−1) lies only 0.04 eV inside the valence band).", "At a charge of −1, it has 4 Se at 2.54 Å, where Cd had 4 Se at 2.64 Å.", "At a charge of +1 it or the atoms near it can rearrange, but the best such structure that was found misses being stable by 0.17 eV where it comes nearest: it has 4 Se at 2.41 to 2.56 Å, where Cd had 4 Se at 2.64 Å, and lies 0.5 Å off the site, and 2 Se atoms have moved 1.0 Å off their sites.", "With the Fermi level less than 0.42 eV below the conduction-band bottom its energy is below zero, so it would form until it had pushed the Fermi level back.", "The remaining notes are on the crystal's structure and ground state.", "At its size, the gap in r²SCAN+rVV10 is typically 20 to 40% too narrow, by our tests, and can be under half the real one."]}, "run_times": {"this_property": ["Our DFT code, r²SCAN single point, 2 runs (4 atoms): 6 s (108 k-points) and 7 s (486 k-points) on 4 vCPUs (AMD EPYC).", "Our DFT code, r²SCAN single point with band energies, 3 runs (4 atoms): from 5 s (108 k-points, bands at 3 k-points) to 8 s (108 k-points, bands at 64 k-points) on 4 vCPUs (AMD EPYC), summing to 20 s.", "Our DFT code, HSE06 single point (4 atoms, 196 k-points): 13 s on 16 vCPUs (AMD EPYC).", "Our DFT code, r²SCAN DFPT Γ-point phonons, permittivity and Born charges with their ground state (4 atoms, 245 k-points, 700-point k-mesh for the density and further k-points of its own for the field's response): 83 s on 4 vCPUs (AMD EPYC).", "pydefect, finite-size charge corrections, 11 runs: 2 to 3 s each on 4 vCPUs (AMD EPYC), summing to 27 s.", "Its runs, timed or not, include those on the perfect crystal, and any on an element, but not those behind its hull of competing phases."]}}